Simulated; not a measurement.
{"formula": "Ca2Cu2Al3", "space_group": "C2/m", "property": "surface energy and work function", "of": {"face": "(0 0 1)", "terminations": ["Al, with Cu at 1.25 Å beneath it as cut", "Cu, with Ca at 0.17 Å beneath it as cut"]}, "method": {"name": "r²SCAN on a slab", "program": "dft", "known_error": "In our r²SCAN tests, work functions were 0.2 eV too low on average and up to 0.7 (37 faces of 16 crystals), and five elements' mean surface energies within 21% of measurement; compounds' are untested."}, "notes": ["The surface stress is rough: in our test on one face of a metal, it went from 0.8 to 1.9 N/m with the mesh and the thickness.", "The cut breaks 13.5 Ca–Al (3.34 to 3.43 Å), 9.0 Ca–Ca (3.59 Å), 9.0 Ca–Cu (3.18 Å), 9.0 Cu–Al (2.49 Å), 4.5 Al–Al (2.70 Å) and 4.5 Cu–Cu (2.78 Å) bonds per nm², for the two new faces together.", "The slab's two sides differ, so its energy and stress are their means, and any pair of numbers is in the order of the terminations.", "The slab is bare and stoichiometric. A learned potential (PET-OMat) chose its cut and starting positions, from which r²SCAN relaxed it, with its middle held. A reconstruction may have been missed, and no other thickness was tried."], "values": {"mean_surface_energy_J_per_m2": 1.17, "work_function_eV": [4.09, 2.9], "mean_tensile_surface_stress_averaged_over_directions_N_per_m": 0.6, "outer_atoms_move_out_from_slab_middle_A": [{"Al": -0.15}, {"Cu": -0.32}]}, "structure": {"cell": {"a": 10.71, "b": 4.137, "c": 7.231, "beta": 121.03}, "sites": [["Ca", "4i", 0.3623, 0, 0.2297], ["Cu", "4i", 0.3735, 0, 0.7982], ["Al", "2a", 0, 0, 0], ["Al", "4i", 0.1491, 0, 0.4351]], "relaxed_in": "r²SCAN", "starting_structure": "a calculated one from the Alexandria database", "slab": {"atoms": 21, "thickness_A": 18.6, "surface_cell": {"a": 4.14, "b": 5.74, "gamma": 111.1}}}, "ground_state": {"method": "r²SCAN", "program": "dft", "energy_above_hull_meV_per_atom": 16, "magnetic_order": "none"}, "notes_on_the_results": {"notes": ["Another cut of this face gives 1.05 J/m²."]}, "run_times": {"this_property": ["The learned potential PET-OMat, first guess at the structure, which DFT may not use (7 atoms): 9 s on 4 vCPUs (Intel Xeon).", "The learned potential PET-OMat, screening and relaxations of candidate slabs, 3 runs (at most 112 atoms): from 48 s (1 face) to 3.2 min (14 faces) on 16 vCPUs (AMD EPYC), summing to 4.8 min.", "r²SCAN relaxation in a fixed cell, 6 runs (cell with vacuum): from 20 s (21 atoms, 81 k-points, 4 steps) to 2.7 min (42 atoms, 27 k-points, 5 steps) on 16 vCPUs, summing to 6.5 min.", "r²SCAN single point, 11 runs: from 23 s (7 atoms, 2,156 k-points) to 86 s (21 atoms, 196 k-points, cell with vacuum) on 16 vCPUs, summing to 9.2 min.", "Together these used 5.4 vCPU-hours.", "These runs were for 6 cuts of its faces together."]}}